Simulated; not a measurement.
{"formula": "Ca3Ta4O12F2", "space_group": "R-3m", "property": "band gap under pressure", "method": {"name": "r²SCAN, from cells of slightly less and more volume with the shape and atoms relaxed, at 0 K", "program": "dft", "known_error": "In our tests of r²SCAN on nine mostly stiff crystals without moments, the gap's dE/d ln V was on average 1.0 eV from the measured one and its dE/dP 7 meV per GPa, though a soft crystal's error per GPa can be many times that."}, "notes": ["The slopes leave out spin–orbit coupling, which can change them.", "The remaining notes are on the crystal's structure and ground state.", "In a wide-gap oxide of Ti, V, Nb, Ta, Mo or W, the gap in r²SCAN is typically 0 to 15% below the measured edge of absorption, by our tests."], "caution": "Some of these results are doubtful; see the notes after them.", "values": {"gap_slope_with_pressure_meV_per_GPa": 21.4, "gap_slope_with_log_volume_eV": -3.08, "least_direct_gap_slope_with_log_volume_eV": null, "hydrostatic_bulk_modulus_GPa": 144}, "structure": {"cell": {"a": 7.422, "c": 17.81}, "sites": [["Ca", "9d", 0.5, 0, 0.5], ["Ta", "3b", 0, 0, 0.5], ["Ta", "9e", 0.5, 0, 0], ["O", "18h", 0.1236, 0.8764, 0.6913], ["O", "18h", 0.1302, 0.8698, 0.4415], ["F", "6c", 0, 0, 0.138]], "relaxed_in": "r²SCAN", "starting_structure": "a calculated one from the Materials Project"}, "ground_state": {"method": "r²SCAN", "program": "dft", "energy_above_hull_meV_per_atom": 21, "band_gap_eV": 4.01, "band_gap_with_spin_orbit_eV": 3.92, "magnetic_order": "none"}, "notes_on_the_results": {"notes": ["With 2% less and more volume (steps of 0.02 in ln V), and the shape and atoms relaxed, the pressure changes by +2.97 and −2.79 GPa, which is a bulk modulus of 144 GPa. Each 1% of volume changes a by 0.33% and c by 0.35%.", "The r²SCAN gap changes by +59 meV when squeezed and by −64 meV when stretched, so dE/d ln V is −3.08 eV and dE/dP is 21.4 meV per GPa.", "The least direct gap changes by +50 meV when squeezed and by −59 meV when stretched. Those make no single slope. The squeezed side alone gives a dE/d ln V of −2.52 eV and the stretched side −2.95, and neither counts as a result.", "The remaining notes are on the crystal's structure and ground state.", "Another structure of this formula, one from the Materials Project in space group P4_332, lies 18 meV per atom below the crystal."]}, "run_times": {"this_property": ["r²SCAN relaxation in a fixed cell, 5 runs (21 atoms, 5×5×5 k-mesh): from 8 s (2 steps) to 12 s (3 steps) on 16 vCPUs (AMD EPYC), summing to 52 s.", "r²SCAN single point with band energies, 3 runs (21 atoms, bands at 15 k-points): from 12 s (3×3×3 k-mesh) to 15 s (50 k-points) on 4 vCPUs (AMD EPYC), summing to 40 s.", "Together these used 17 vCPU-minutes."]}}